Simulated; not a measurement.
{"formula": "La6Pd2N", "space_group": "P2_1/c", "property": "relaxed structure and formation energy", "method": {"name": "r²SCAN", "program": "dft", "known_error": "On alloys and other crystals with few anions or none in our tests, it missed measured formation enthalpies by 0.05 eV per atom and volumes by 1.5% on average. Its competing phases and elements may have used any of our builds. Put on one zero, their energies agreed within 0.13 meV per atom in nine of ten, but about one magnetic run in fifty ended in another state."}, "notes": ["The hull is built from a list of measured and predicted phases of these elements, in the same method. Most of those were relaxed by a learned potential and then loosely by DFT, which in a few left the potential's cell as it was.", "In our tests the cohesive energies of 22 transition metals missed by 0.4 eV per atom on average, and a compound carries its elements' errors in proportion.", "The states at the Fermi level are averaged over about 0.1 eV.", "A label such as La1 counts that element's sites, in the structure's order.", "The formation energy is relative to double hcp La, fcc Pd (ferromagnetic in r²SCAN, unlike the real metal; the moments lower that metal by about 10 meV per Pd atom) and N₂ molecules.", "Our list of phases has no other structure of this formula, so none was compared."], "structure": {"cell": {"a": 6.764, "b": 7.373, "c": 12.257, "beta": 122.26}, "sites": [["La", "4e", 0.113, 0.1941, 0.4419], ["La", "4e", 0.2556, 0.6657, 0.4384], ["La", "4e", 0.36, 0.0341, 0.234], ["Pd", "4e", 0.1844, 0.104, 0.7423], ["N", "2a", 0, 0, 0]], "relaxed_in": "r²SCAN", "before_relaxation": {"source": "a calculated one from the Alexandria database", "space_group": "P2_1/c", "cell": {"a": 6.719, "b": 7.438, "c": 12.273, "beta": 122.47}, "sites": [["La", "4e", 0.1092, 0.197, 0.4419], ["La", "4e", 0.2588, 0.6669, 0.4398], ["La", "4e", 0.3633, 0.0333, 0.2338], ["Pd", "4e", 0.1806, 0.1059, 0.7428], ["N", "2a", 0, 0, 0]]}}, "values": {"formation_energy_eV_per_atom": -0.725, "energy_above_hull_meV_per_atom": 17, "cohesive_energy_eV_per_atom": 4.79, "band_gap_eV": 0.0, "states_at_fermi_level_per_eV_per_atom": 0.9, "unenhanced_sommerfeld_coefficient_mJ_per_K2_per_mol_of_atoms": 2.12, "density_g_per_cm3": 6.81, "volume_Å3_per_atom": 28.71, "magnetic_order": "none", "dimensions_of_bonding": 3, "is_polar": false, "nearest_neighbours_Å": {"La–N": 2.54, "La–Pd": 2.94}, "neighbours": {"La1": "1 N at 2.60 Å, 3 Pd (1 at 3.02, 1 at 3.11 and 1 at 3.51 Å) and 10 La at 3.61 to 4.03 Å", "La2": "1 N at 2.54 Å, 3 Pd (1 at 2.95, 1 at 3.10 and 1 at 3.75 Å) and 10 La at 3.61 to 4.08 Å", "La3": "1 N at 2.60 Å, 2 Pd at 2.94 and 3.11 Å and 10 La at 3.61 to 4.08 Å [1 more Pd at 3.98 Å]", "Pd": "8 La (6 at 2.94 to 3.11 and 2 at 3.51 to 3.75 Å)", "N": "6 La (2 at 2.54 and 4 at 2.60 Å) [NLa₆ octahedron]"}, "lowest_mixture_of_other_formulas": [{"formula": "La7Pd3", "space_group": "P6_3mc", "share_of_atoms": 0.741, "formation_energy_eV_per_atom": -0.534, "structure_is_from": "the Materials Project"}, {"formula": "La4N3", "space_group": "R-3m", "share_of_atoms": 0.259, "formation_energy_eV_per_atom": -1.336, "structure_is_from": "OQMD"}], "energy_above_that_mixture_meV_per_atom": 17}, "notes_on_the_results": {"notes": ["DFT reaches this structure both by itself and after a learned potential has taken the relaxation's first steps. No distortion of lower symmetry was looked for, except any that an order of spins or orbitals brings, so the crystal may be unstable against one.", "No lower state came from starting with parallel or opposed spins. The relaxation ended with a net 0.19 μB in its cell of 18 atoms, which counts as only a trace, so the final run had no spin."]}, "run_times": {"relaxation_and_ground_state": ["The learned potential PET-MAD, first guess at the structure, which DFT may not use (18 atoms): 10 s on 4 vCPUs (AMD EPYC).", "r²SCAN single point, 2 runs (18 atoms, 24 k-points, spin-polarised): 54 to 68 s each on 4 vCPUs (AMD EPYC).", "r²SCAN single point, 19 runs (18 atoms): from 7 s (72 k-points, light settings) to 3.5 min (72 k-points, spin-polarised, light settings) on 16 vCPUs, summing to 25 min.", "r²SCAN relaxation, 4 runs (18 atoms, spin-polarised): from 77 s (36 k-points, 4 steps) to 13 min (72 k-points, 10 steps) on 16 vCPUs, summing to 21 min.", "r²SCAN single point with band energies (18 atoms, 90 k-points, bands at 160 k-points): 64 s on 16 vCPUs (Intel Xeon).", "Together these used 13 vCPU-hours."]}}